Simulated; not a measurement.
{"formula": "PdSeO3", "space_group": "P2_1/m", "property": "relaxed structure and formation energy", "method": {"name": "r²SCAN+rVV10", "program": "dft", "known_error": "On layered crystals in our tests, it missed measured formation enthalpies by 0.08 eV per atom and volumes by 1.9% on average. Its competing phases and elements may have used any of our builds. Put on one zero, their energies agreed within 0.13 meV per atom in nine of ten, but about one magnetic run in fifty ended in another state."}, "notes": ["A learned potential took the relaxation's first steps, and DFT finished it. No distortion of lower symmetry was looked for, except any that an order of spins or orbitals brings, so the crystal may be unstable against one.", "The hull is built from a list of measured and predicted phases of these elements, in the same method. Most of those were relaxed by a learned potential and then loosely by DFT, which in a few left the potential's cell as it was.", "In our tests the cohesive energies of 22 transition metals missed by 0.4 eV per atom on average, and a compound carries its elements' errors in proportion.", "A label such as O1 counts that element's sites, in the structure's order.", "In our tests on compounds of Rh, Ir, Pd, Pt or Au with oxygen or a halogen, the gap in r²SCAN+rVV10 was typically 30 to 50% narrower than HSE06's, which may itself be too wide."], "values": {"formation_energy_eV_per_atom": -0.701, "energy_above_hull_meV_per_atom": 5, "cohesive_energy_eV_per_atom": 3.84, "band_gap_eV": 1.38, "gap_is_direct": false, "least_direct_gap_eV": 1.69, "density_g_per_cm3": 5.16, "volume_Å3_per_atom": 15.01, "magnetic_order": "none", "dimensions_of_bonding": 2, "is_polar": false, "nearest_neighbours_Å": {"Se–O": 1.69, "Pd–O": 2.01}, "neighbours": {"Pd": "4 O (2 at 2.01 and 2 at 2.02 Å) [PdO₄ square]", "Se": "3 O (2 at 1.69 and 1 at 1.81 Å) [SeO₃ trigonal pyramid]", "O1": "1 Se at 1.81 Å and 2 Pd at 2.01 Å", "O2": "1 Se at 1.69 Å and 1 Pd at 2.02 Å (Se–O–Pd 120°)"}, "shortest_distances_of_other_pairs_Å": {"Pd–Pd": 3.19}, "lowest_mixture_of_other_formulas": [{"formula": "PdSe2O5", "space_group": "C2/c", "share_of_atoms": 0.8, "formation_energy_eV_per_atom": -0.73, "structure_is_from": "the Materials Project"}, {"formula": "PdO", "space_group": "P4_2/mmc", "share_of_atoms": 0.2, "formation_energy_eV_per_atom": -0.611, "structure_is_from": "the Materials Project"}], "energy_above_that_mixture_meV_per_atom": 5}, "measured": ["Measured at 193 K: a = 3.888 Å, b = 6.417 Å, c = 6.105 Å and β = 96.41° (Ling and Albrecht-Schmitt, Inorganic Chemistry, 2007; COD 4333283). The relaxed volume is 0.8% smaller. In the measured cell, the relaxed fractional coordinates put every atom within 0.03 Å of its measured place.", "Measured on PdSeO3 (P21/m): optical gap 2.71 eV (nanostructure, 2 layers, UV-vis absorption).", "Measured: volume 15.14 Å³/atom (193 K, diffraction)."], "structure": {"cell": {"a": 3.87, "b": 6.385, "c": 6.112, "beta": 96.4}, "sites": [["Pd", "2a", 0, 0, 0], ["Se", "2e", 0.4376, 0.25, 0.6696], ["O", "2e", 0.2926, 0.25, 0.9411], ["O", "4f", 0.2966, 0.5395, 0.2901]], "relaxed_in": "r²SCAN+rVV10", "before_relaxation": {"source": "a measured one from the Crystallography Open Database", "space_group": "P2_1/m", "cell": {"a": 3.888, "b": 6.417, "c": 6.105, "beta": 96.41}, "sites": [["Pd", "2a", 0, 0, 0], ["Se", "2e", 0.4392, 0.25, 0.6734], ["O", "2e", 0.2912, 0.25, 0.9398], ["O", "4f", 0.2979, 0.5407, 0.2873]]}}, "notes_on_the_results": {"notes": ["Through its 4 O, Pd shares corners with 2 Pd (Pd–O–Pd 105°) and 4 Se. Through its 3 O, Se shares corners with 4 Pd.", "The strongest bonds, judged by their lengths, form layers, and the shortest contact between those is O–O at 2.90 Å.", "The formation energy is relative to fcc Pd (ferromagnetic in r²SCAN+rVV10, unlike the real metal; the moments lower that metal by about 10 meV per Pd atom), trigonal Se and O₂ molecules.", "Another structure of this formula, one from the Materials Project in space group C2/m, lies 2 meV per atom above the crystal, which counts as a tie, and its volume is about 3% smaller.", "The relaxed crystal is itself among the listed phases, one from the Materials Project, and the Materials Project or the COD lists a sample in its space group.", "No moments survive from a start with parallel spins.", "The band gap is indirect, from the zone-boundary point k = (0.5, 0, 0) to a point near k = (0, 0.13, 0). The least direct gap lies at Γ. Here k is in the reciprocal axes of the conventional cell."]}, "run_times": {"relaxation_and_ground_state": ["r²SCAN+rVV10 single point (10 atoms, 60 k-points, spin-polarised): 18 s on 4 vCPUs (Intel Xeon).", "r²SCAN+rVV10 relaxation, 2 runs (10 atoms): 8 s (240 k-points, 2 steps) and 16 s (60 k-points, 14 steps) on 16 vCPUs (AMD EPYC).", "r²SCAN+rVV10 single point with band energies (10 atoms, 60 k-points, bands at 144 k-points): 7 s on 16 vCPUs (AMD EPYC).", "r²SCAN+rVV10 single point with band energies, 2 runs (10 atoms, 60 k-points): 11 s (bands at 29 k-points) and 11 s (bands at 10 k-points) on 4 vCPUs.", "Together these used 11 vCPU-minutes."]}}